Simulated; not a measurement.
{"formula": "NdSm3Cu2O8", "space_group": "P4mm", "property": "refractive index and optical absorption", "method": {"name": "r²SCAN by independent particles, moved to HSE06's gap, without excitons, local fields, phonons or spin–orbit coupling", "program": "our DFT code", "known_error": "We have no test on magnets or with 4f electrons held in the core, and in our tests on 54 other crystals with direct gaps over 1.2 eV, it missed the refractive index measured below the gap by 3% on average."}, "notes": ["The onsets share the error of HSE06's gap. In our tests on nine magnetic oxides of copper, HSE06's gap was always wider than the measured one, by 1.4 eV on average.", "The remaining notes are on the crystal's structure and ground state.", "Nd and Sm are calculated as trivalent, with their 4f electrons held in the core, so those moments and levels are left out. Their PAW files are pslibrary's, regenerated with an added f projector that was set by agreement with VASP.", "Sm's empty 4f level may really lie below the conduction band, and narrow the gap.", "r²SCAN can choose the wrong magnetic order, or give one to a crystal that really has none."], "caution": "Some of these results are doubtful; see the notes after them.", "values": {"refractive_index_at_long_wavelengths": 2.24, "electronic_permittivity": 5.02, "refractive_index_at_589_nm": 2.4, "refractive_index_at_589_nm_by_polarisation": {"across c": 2.59, "along c": 1.97}, "birefringence_at_long_wavelengths": 0.433, "birefringence_at_589_nm": 0.623, "abbe_number": null, "onset_of_direct_absorption_at_1_per_μm_eV": 3.22, "onset_above_band_gap_eV": 0.86, "onset_of_direct_absorption_at_10_per_μm_eV": 3.24, "direct_absorption_at_589_nm_per_μm": 0, "efficiency_of_an_ideal_solar_cell_0.5_μm_thick_by_direct_absorption_percent": 2.1}, "structure": {"cell": {"a": 3.916, "c": 12.07}, "sites": [["Nd", "1a", 0, 0, 0], ["Sm", "1a", 0, 0, 0.3004], ["Sm", "1b", 0.5, 0.5, 0.4996], ["Sm", "1b", 0.5, 0.5, 0.7969], ["Cu", "1a", 0, 0, 0.6482], ["Cu", "1b", 0.5, 0.5, 0.1526], ["O", "2c", 0.5, 0, 0.152], ["O", "2c", 0.5, 0, 0.3999], ["O", "2c", 0.5, 0, 0.6481], ["O", "2c", 0.5, 0, 0.8963]], "relaxed_in": "r²SCAN", "starting_structure": "a guess, made by putting other elements into another crystal's structure, and relaxing or resizing it with learned potentials"}, "ground_state": {"method": "r²SCAN", "program": "our DFT code", "energy_above_hull_meV_per_atom": 1, "magnetic_order_without_4f_moments": "antiferromagnetic"}, "notes_on_the_results": {"notes": ["Every transition is moved up by 2.03 eV, which makes the least direct gap 2.88 eV, as in HSE06. The band gap in HSE06 is 2.36 eV, and without phonons nothing is absorbed between the two.", "The transition across r²SCAN's least direct gap is forbidden or nearly so: its Kane energy 2|p|²/m is under 0.01 eV. No transition at that point up to 3.0 eV higher has a mean Kane energy of 1 eV.", "Direct absorption that is under 1 per μm, but can still matter in a thick piece, begins at the least direct gap of 2.88 eV.", "Some polarisation reaches 1 per μm at 3.21 eV, and at 3.74 eV all of them do, a spread of 0.53 eV. By axis, it is first reached at 3.21 eV across c and 3.74 eV along c.", "Up to 10 eV, the mean ε₂, smoothed by 0.1 eV, has peaks of 12 at 3.4 eV and 5.3 at 8.7 eV.", "The mean index rises by 0.1882 from 656 to 486 nm, for an Abbe number of 7.5, which doesn't count, since with phonons the crystal would absorb some of that light across its indirect gap.", "Sunlight (AM1.5G) offers 8.1 mA/cm² above the band gap of 2.36 eV, of which a film 500 nm thick on a mirror, with no reflection at its front, absorbs 1.1 by direct transitions. With only the radiative loss of a perfect absorber with that gap, a film's efficiency would be 2.1%. With so indirect a gap a real film also absorbs with a phonon's help, as silicon does, and could be far more efficient. That is as uncertain as the absorption near the edge.", "The shift exceeds the gap that it corrects, so the strength of the absorption near the edge is uncertain. Where that absorption is strong, the index is uncertain too, even at long wavelengths. In a magnet one shift for all transitions is crude, and those within an ion's own shell, which colour many such crystals, are missing. The 4f electrons of Nd and Sm are held in the core, so every transition from or to them is missing, and the real crystal can absorb light below these onsets.", "The remaining notes are on the crystal's structure and ground state.", "Without a U, the gap in r²SCAN of a compound with moments on an open d shell can be several times too narrow."]}, "run_times": {"this_property": ["Our DFT code, HSE06 single point with band energies (28 atoms, 18 k-points, bands at 5 k-points, spin-polarised): 7.3 min on 16 vCPUs (AMD EPYC).", "Our DFT code, r²SCAN single point with independent-particle optics (28 atoms, 100 k-points, 50-point k-mesh for the optics, 251 bands, k·p interpolation between the k-points, spin-polarised): 4.2 min on 16 vCPUs (Intel Xeon).", "Our DFT code, r²SCAN single point with independent-particle optics (28 atoms, 100 k-points, 1 k-point for the optics, 76 empty bands, spin-polarised): 3.1 min on 16 vCPUs (Intel Xeon).", "Together these used 3.9 vCPU-hours."]}}